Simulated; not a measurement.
{"formula": "Bi10Mo3O24", "space_group": "C2", "property": "point defect", "of": {"defect": "Nb on Mo's site", "site": ["Mo", "4c", 0.1265, 0.9575, 0.9251]}, "method": {"name": "HSE06 supercell at one k-point, with the atoms held where r²SCAN left them after a search in PBEsol, and corrected for its size", "program": "VASP 6.6.1, with our DFT code for the band gap and the permittivities, and pydefect 0.10.1 for the correction", "known_error": "Only two deep acceptors' levels were checked, which were 0.06 and 0.13 eV deeper than measured; it binds localised holes less deeply than our study in r²SCAN, by up to 2 eV in the widest gaps."}, "notes": ["Charges from +1 to −1 were calculated, in a supercell of 74 atoms whose images lie 10.4 Å apart. There, at one mean-value k-point, away from Γ, VASP relaxed eleven defect structures with PBEsol, and then, with r²SCAN, the best at each charge that the defect held. A relaxation stops, often at its first step in the second functional, once it is predicted to gain under 4 meV more in the first or 8 meV in the second, and that gain is counted. One that runs out of steps may have up to 50 meV left. The size correction (after Kumagai and Oba) uses a static permittivity of 24 to 39 by axis. Of two sites it is on the one that is lowest at a charge of −1, by 0.32 eV in PBEsol. Its other charges were started only there, and on another site its levels may differ.", "Where Nb has a partly filled d or f shell, its levels are less sure, since its structures and spins come from semilocal functionals, and a hybrid too can misplace such a shell.", "This Nb has no valence electron left to give once the defect's charge is −1, so at +1 the further holes are on the host's atoms. Only the nearest neighbours are listed, so longer bonds may be left out.", "In such a compound of Bi and Mo, HSE06's gap may be too wide as well as too narrow, and the levels' depths err with it.", "The remaining notes are on the crystal's structure and ground state.", "With spin–orbit coupling a gap in r²SCAN is usually too narrow, so it needn't be nearer the real one than the gap without."], "caution": "Some of these results are doubtful; see the notes after them.", "values": {"host_band_gap_eV": 3.82, "stable_charges": [1, -1], "transition_levels": [{"charges": "+1/-1", "above_valence_band_eV": 0.73, "below_conduction_band_eV": 3.09}]}, "structure": {"cell": {"a": 23.734, "b": 5.658, "c": 8.729, "beta": 95.89}, "sites": [["Bi", "4c", 0.0367, 0.0003, 0.324], ["Bi", "4c", 0.0759, 0.5, 0.5907], ["Bi", "4c", 0.1483, 0.4789, 0.2475], ["Bi", "4c", 0.1929, 0.9182, 0.5458], ["Bi", "4c", 0.2397, 0.4764, 0.8126], ["Mo", "2a", 0, 0.5169, 0], ["Mo", "4c", 0.1265, 0.9575, 0.9251], ["O", "2b", 0, 0.2047, 0.5], ["O", "2b", 0, 0.7186, 0.5], ["O", "4c", 0.0102, 0.3472, 0.8353], ["O", "4c", 0.06, 0.6987, 0.0512], ["O", "4c", 0.0757, 0.892, 0.7666], ["O", "4c", 0.1029, 0.2669, 0.405], ["O", "4c", 0.1086, 0.1364, 0.0813], ["O", "4c", 0.1084, 0.7557, 0.4247], ["O", "4c", 0.171, 0.7153, 0.9892], ["O", "4c", 0.1757, 0.1386, 0.8372], ["O", "4c", 0.1757, 0.5725, 0.6438], ["O", "4c", 0.222, 0.7493, 0.3478], ["O", "4c", 0.2231, 0.2642, 0.313]], "relaxed_in": "r²SCAN", "starting_structure": "a calculated one from the Materials Project"}, "ground_state": {"method": "r²SCAN", "program": "our DFT code", "energy_above_hull_meV_per_atom": 0, "magnetic_order": "none"}, "notes_on_the_results": {"notes": ["VASP then ran HSE06 on four of the defect's structures and on the perfect cell, with the atoms held. Those are the states that were stable in r²SCAN or might become so, with any other spin that lay lowest in PBEsol but that neither of the two could hold, and the hybrid hasn't tested any other charge. The valence-band top is the perfect cell's highest level, moved by r²SCAN's step from its k-point to the true top, and the gap of 3.8 eV is HSE06's by our DFT code. These values leave out spin–orbit coupling, which narrows the ground state's gap by 0.12 eV.", "As the Fermi level rises through the gap, the defect's charge goes from +1 to −1. (+1/−1) lies 0.73 eV above the valence-band top and 3.09 eV below the conduction-band bottom. It takes more than one electron at once (negative U), and there the charge 0 lies 0.21 eV higher.", "Counting from the valence-band top, the study from r²SCAN's energies, in the same gap, has (+1/0) unsettled at 0.45 eV; (0/−1) at 0.70 eV. That study's energy at a charge of 0 isn't plain r²SCAN's, whose self-interaction tends to spread a carrier. The trapped hole's energy is taken from its orbital, as calculated in the same structure without that carrier.", "At a charge of −1, it has 4 O at 1.89 Å, where Mo had 4 O at 1.78 Å. At a charge of +1, it has 5 O at 1.82 to 2.06 Å, where Mo had 4 O at 1.78 Å, and lies 0.3 Å off the site, and one O atom has moved 1.5 Å off its site, and two O have formed a bond of 1.49 Å.", "At a charge of +1, HSE06 leaves a force of 0.7 eV/Å, net of any in the perfect cell, on an atom, so that state might gain up to some tenths of an eV by relaxing. With self-interaction taken out, the study in r²SCAN traps a hole 0.70 eV from the valence-band top, at a charge of 0. Methods can differ by half an eV or more on such a carrier, even on one structure.", "The remaining notes are on the crystal's structure and ground state.", "The ground state's band edges weren't searched for again with spin–orbit coupling, so its gap with that may be too wide.", "Without spin–orbit coupling, a wide gap in r²SCAN of an oxide of Bi is typically within about 10% of the measured edge of absorption."]}, "run_times": {"this_property": ["Our DFT code, r²SCAN single point (37 atoms, 25 k-points): 18 s on 16 vCPUs (AMD EPYC).", "Our DFT code, HSE06 single point with band energies (37 atoms, 15 k-points, bands at 4 k-points): 6.4 min on 16 vCPUs (AMD EPYC).", "Our DFT code, r²SCAN single point with band energies (37 atoms, 36 k-points, bands at 4 k-points): 24 s on 16 vCPUs (AMD EPYC).", "Our DFT code, r²SCAN DFPT Γ-point phonons, permittivity and Born charges with their ground state (37 atoms, 25 k-points, further k-points of its own for the field's response): 4.8 min on 16 vCPUs (AMD EPYC).", "Our DFT code, r²SCAN DFPT Γ-point phonons with their ground state (37 atoms, 80 k-points): 26 min on 16 vCPUs (AMD EPYC).", "pydefect, finite-size charge corrections, 20 runs: 2 to 5 s each on 4 vCPUs (AMD EPYC), summing to 52 s.", "Its runs, timed or not, include those on the perfect crystal, and the semilocal search for the defect's structures."]}}